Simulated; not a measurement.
{"formula": "Mg3(AsO4)2", "space_group": "I-4", "property": "refractive index and optical absorption", "method": {"name": "r²SCAN by independent particles, moved to HSE06's gap, without excitons, local fields, phonons or spin–orbit coupling", "program": "dft", "known_error": "In our tests on 54 crystals with direct gaps over 1.2 eV, it missed the refractive index measured below the gap by 3% on average, while Abbe numbers were about a quarter too high, and absorption near the edge was often only half the measured."}, "notes": ["The remaining notes are on the crystal's structure and ground state.", "The gap in r²SCAN is typically 20 to 30% too narrow, by our tests."], "caution": "The crystal's structure or ground state is in some doubt; see the notes after the results.", "structure": {"cell": {"a": 6.799, "c": 18.843}, "sites": [["Mg", "2a", 0, 0, 0], ["Mg", "4e", 0, 0, 0.2712], ["Mg", "4f", 0, 0.5, 0.0224], ["Mg", "8g", 0.2437, 0.247, 0.374], ["As", "2b", 0, 0, 0.5], ["As", "2c", 0, 0.5, 0.25], ["As", "8g", 0.1541, 0.7519, 0.8744], ["O", "8g", 0.0064, 0.2769, 0.9456], ["O", "8g", 0.0101, 0.2034, 0.8096], ["O", "8g", 0.0414, 0.2705, 0.0976], ["O", "8g", 0.0479, 0.2191, 0.644], ["O", "8g", 0.051, 0.2923, 0.2951], ["O", "8g", 0.0598, 0.2096, 0.4569]], "relaxed_in": "r²SCAN", "starting_structure": "a calculated one from the Materials Project"}, "values": {"refractive_index_at_long_wavelengths": 1.71, "electronic_permittivity": 2.91, "refractive_index_at_589_nm": 1.72, "refractive_index_at_589_nm_by_polarisation": {"across c": 1.74, "along c": 1.7}, "birefringence_at_long_wavelengths": 0.036, "birefringence_at_589_nm": 0.037, "abbe_number": 58, "onset_of_direct_absorption_at_1_per_μm_eV": 5.81, "onset_above_band_gap_eV": 0.37, "onset_of_direct_absorption_at_10_per_μm_eV": 6.5, "direct_absorption_at_589_nm_per_μm": 0, "efficiency_of_an_ideal_solar_cell_0.5_μm_thick_by_direct_absorption_percent": 0.0}, "ground_state": {"method": "r²SCAN", "program": "dft", "energy_above_hull_meV_per_atom": 0, "magnetic_order": "none"}, "notes_on_the_results": {"notes": ["Every transition is moved up by 1.23 eV, which makes the least direct gap 5.64 eV, as in HSE06. The band gap in HSE06 is 5.45 eV, and without phonons nothing is absorbed between the two.", "The transition across r²SCAN's least direct gap, at Γ, is weak: its Kane energy 2|p|²/m is 0.56 eV, as a mean over polarisations (0.84 across c and 0.00 along c). That is summed over the 2 transitions within about 0.03 eV of the lowest. The first transition at that point whose mean Kane energy is 1 eV or more lies 0.17 eV higher.", "Some polarisation reaches 1 per μm at 5.80 eV, and at 5.92 eV all of them do, a spread of 0.12 eV. By axis, it is first reached at 5.80 eV across c and 5.92 eV along c.", "Up to 13 eV, the mean ε₂, smoothed by 0.1 eV, has a peak of 3.8 at 11.5 eV.", "The onsets share the error of HSE06's gap. In our tests on crystals other than halides to which it gave 4 to 6 eV, HSE06 missed 14 measured band gaps by 0.4 eV on average, nearly always too narrow, and 28 edges of absorption by as much, either way.", "The remaining notes are on the crystal's structure and ground state.", "Only estimates put some other structures of this formula higher, so one may still be lower. They rest partly on a stored DFT result in the DFT code's r²SCAN+D3, shifted by a fit to the scale of the DFT code's r²SCAN, and partly on structures that a learned potential relaxed, and DFT didn't."]}, "run_times": {"this_property": ["HSE06 single point with band energies (39 atoms, 16 k-points, bands at 2 k-points): 76 s on 16 vCPUs (Intel Xeon).", "r²SCAN single point with independent-particle optics (39 atoms, 36 k-points, 18-point k-mesh for the optics, 263 bands, k·p interpolation between the k-points): 2.8 min on 4 vCPUs (Intel Xeon).", "r²SCAN single point with independent-particle optics (39 atoms, 36 k-points, 1 k-point for the optics, 62 empty bands): 55 s on 4 vCPUs (Intel Xeon).", "Together these used 35 vCPU-minutes."]}}